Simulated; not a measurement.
{"formula": "Cs2Te", "space_group": "Pnma", "property": "band gap", "method": {"name": "HSE06, without phonons or spin–orbit coupling, but for the values that name the coupling", "program": "dft", "known_error": "In our tests on 150 semiconductors to which it gave 1 to 4 eV, HSE06 missed the measured gap by 0.3 eV on average, and was up to about 1 eV too narrow in ionic ones."}, "notes": ["The change that spin–orbit coupling makes to the gap is from HSE06 made self-consistent with it.", "In our tests on 16 gaps under 4 eV, HSE06 with the coupling was 0.2 eV narrower than measured on average, and it can be 1 eV narrower in an ionic crystal."], "values": {"band_gap_eV": 2.65, "gap_type": "direct", "valence_top_at": "Γ", "conduction_bottom_at": "Γ", "least_direct_gap_eV": 2.65, "band_gap_with_spin_orbit_eV": 2.51, "least_direct_gap_with_spin_orbit_eV": 2.51}, "measured": ["Measured: band gap 3.3 eV.", "Measured: band gap 3.2 eV (p-type)."], "structure": {"cell": {"a": 8.351, "b": 6.056, "c": 11.527}, "sites": [["Cs", "4c", 0.0289, 0.25, 0.2012], ["Cs", "4c", 0.1921, 0.25, 0.5755], ["Te", "4c", 0.233, 0.25, 0.8969]], "relaxed_in": "r²SCAN+rVV10", "starting_structure": "a calculated one from the Materials Project"}, "ground_state": {"method": "r²SCAN+rVV10", "program": "dft", "energy_above_hull_meV_per_atom": 0, "band_gap_eV": 2.36, "band_gap_with_spin_orbit_eV": 2.23, "magnetic_order": "none"}, "run_times": {"this_property": ["HSE06 single point with band energies (12 atoms, 16 k-points, bands at 4 k-points): 12 s on 32 vCPUs (AMD EPYC).", "HSE06 single point (12 atoms, 8 k-points): 11 s on 16 vCPUs (Intel Xeon 6975P-C).", "HSE06+SOC single point (12 atoms, 8 k-points): 43 s on 16 vCPUs (AMD EPYC).", "Together these used 21 vCPU-minutes."]}}